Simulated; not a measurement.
{"formula": "ZnSb2O6", "space_group": "P4_2/mnm", "property": "effective masses", "method": {"name": "r²SCAN without spin–orbit coupling or phonons, as the bare bands' conductivity masses, averaged over each edge's carriers at 300 K", "program": "The DFT code and BoltzTraP2 26.3.1"}, "notes": ["A carrier's mass is the harmonic mean over directions.", "The distance to the next band is the least at one k-point, among the states within 0.1 eV of the edge.", "Coordinates of k are in the reciprocal axes of the conventional cell.", "The remaining notes are on the crystal's structure and ground state.", "The gap of an oxide of Zn, Cd, In or tetravalent Sn in r²SCAN is often half the real one."], "caution": "Some of these results are doubtful; see the notes after them.", "values": {"electron_mass_mₑ": 0.26, "electron_masses_by_direction_mₑ": {"in the ab plane": 0.27, "along c": 0.23}, "electron_density_of_states_mass_mₑ": 0.25, "effective_density_of_conduction_states_at_300_K_per_cm3": 3.2e+18, "conduction_bottom_at": "Γ", "distance_to_the_next_conduction_band_eV": 2.35, "hole_mass_mₑ": 1.6, "hole_masses_by_direction_mₑ": {"in the ab plane": 1.1, "along c": 11}, "hole_density_of_states_mass_mₑ": 7.3, "effective_density_of_valence_states_at_300_K_per_cm3": 4.9e+20, "valence_top_at": "near k = (0.43, 0, 0)", "distance_to_the_next_valence_band_eV": 0.0}, "structure": {"cell": {"a": 4.682, "c": 9.294}, "sites": [["Zn", "2a", 0, 0, 0], ["Sb", "4e", 0, 0, 0.3322], ["O", "4f", 0.3111, 0.3111, 0], ["O", "8j", 0.3007, 0.3007, 0.3267]], "relaxed_in": "r²SCAN", "starting_structure": "a measured one from the Crystallography Open Database"}, "ground_state": {"method": "r²SCAN", "program": "dft", "energy_above_hull_meV_per_atom": 0, "magnetic_order": "none"}, "notes_on_the_results": {"notes": ["HSE06 puts the valence top at Γ, so the holes' masses may differ from these.", "The gap of these bands, 1.65 eV, is well under HSE06's with spin–orbit coupling, 2.77, so a light band's mass is probably too light."], "on_the_method": {"known_error": "These bands' gap is far from HSE06's, which our tests don't cover, and a light band's mass can then be off by a factor of two or more."}}, "run_times": {"this_property": ["r²SCAN single point with band energies, 2 runs (18 atoms, 75 k-points): 11 s (bands at 1 k-point) and 18 s (bands at 40 k-points) on 4 vCPUs (Intel Xeon).", "r²SCAN single point with band energies, 5 runs (18 atoms, 75 k-points): from 9 s (bands at 249 k-points) to 13 s (bands at 320 k-points) on 16 vCPUs (AMD EPYC), summing to 56 s.", "BoltzTraP2, band interpolation and Boltzmann transport (18 atoms, 5 bands, 717 irreducible k-points): 21 s on 4 vCPUs (AMD EPYC).", "Together these used 18 vCPU-minutes."]}}